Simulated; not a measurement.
{"formula": "La2MgTiO6", "space_group": "P2_1/c", "property": "quasiparticle band gap", "method": {"name": "G₀W₀ from r²SCAN with the DFT code's correction for the incomplete basis and the self-energy's off-diagonal terms, without phonons or spin–orbit coupling, but for the values that name the coupling", "program": "The DFT code, with the basis correction and the off-diagonal terms from", "known_error": "In our tests on 28 compounds of Ti, V or Cr, G₀W₀ from r²SCAN with the basis correction and the self-energy's diagonal alone missed 9 measured band gaps by 0.3 eV on average (by 6% in the median) and by 0.9 at worst, and was too wide in 7 and too narrow in 2. It lay from 0.27 eV below to 2.61 eV above the 19 measured optical gaps, which excitons can lower, and differed from them by 32% in the median. Spin–orbit coupling was included in 24 of those tests."}, "notes": ["For the gap with spin–orbit coupling, each band edge is moved as the coupling moves it in r²SCAN.", "Excitons absorb light below this gap: by some tens of meV in a covalent semiconductor, by up to several tenths of an eV in an oxide, and by 1 to 4 eV where molecular ions or separate groups, such as NO₂⁻ or VO₄³⁻, hold them.", "Coordinates of k are in the reciprocal axes of the conventional cell."], "caution": "Some of these results are doubtful; see the notes after them.", "values": {"band_gap_eV": 5.23, "gap_type": "direct, or nearly so", "valence_top_at": "Γ", "conduction_bottom_at": "Γ", "least_direct_gap_eV": 5.23, "numerical_error_eV": 0.26, "quasiparticle_weight_at_valence_top": 0.76, "quasiparticle_weight_at_conduction_bottom": 0.76, "gap_between_the_same_states_in_r²SCAN_eV": 3.68, "gap_between_the_same_states_with_bare_exchange_eV": 16.3, "band_gap_with_spin_orbit_eV": 5.21, "least_direct_gap_with_spin_orbit_eV": 5.21}, "structure": {"cell": {"a": 5.559, "b": 5.587, "c": 9.624, "beta": 125.19}, "sites": [["La", "4e", 0.2562, 0.032, 0.7495], ["Mg", "2a", 0, 0, 0], ["Ti", "2d", 0.5, 0, 0.5], ["O", "4e", 0.1795, 0.0172, 0.257], ["O", "4e", 0.2635, 0.7087, 0.0404], ["O", "4e", 0.3341, 0.2212, 0.0421]], "relaxed_in": "r²SCAN", "starting_structure": "a measured one from the Crystallography Open Database"}, "ground_state": {"method": "r²SCAN", "program": "dft", "energy_above_hull_meV_per_atom": 0, "band_gap_eV": 3.68, "magnetic_order": "none"}, "notes_on_the_results": {"notes": ["Other k-points, in another valley or along a flat band, lie so near an edge in energy that whether the gap is direct is too close to tell. Taken at face value, the valence band is 0.04 eV lower at a point near k = (0.25, 0, −0.25) than at Γ.", "On 32 k-points, with the screening and the empty bands cut off at 100 eV, G₀W₀'s gap is an unconverged 5.40 eV between the two states that form the edges with the basis correction, but before the bands mix. Extrapolating the mesh, from 8 and 32 points, changes that by 0.00 eV. The DFT code's own correction for the incomplete basis, taken from two further runs on that finer mesh, one without it and one with it and with the program's own choice of bands and screening cutoff, changes it by −0.09 eV. The self-energy's off-diagonal terms, which let the bands mix, are from one more run on that mesh, with more bands, and change the gap by −0.09 eV. The numerical error is about ±0.26 eV, mostly from the basis. The basis's share of that error isn't measured for this crystal, but is taken as 40% of the correction, and at least 0.25 eV. That of the mixing is taken as 1% of the gap.", "r²SCAN can mix the empty f levels of La with the d levels, which the off-diagonal terms can undo.", "The weights Z, the gaps between the same states and any remark on the bands' order are for the states before they mix.", "The compact d and f levels of La and Ti converge very slowly with the basis in GW, so where they form a band edge, the gap rests on the DFT code's correction for that basis, and may be off by a few tenths of an eV. Its accuracy isn't established for Ti, where the error may be larger.", "Spin–orbit coupling changes r²SCAN's gap by under 0.02 eV.", "The quasiparticle equation is linearised, but for the off-diagonal terms' effect, which is the difference between its roots with and without them. The weights Z are from the runs without the basis correction.", "The DFT code gives the quasiparticle levels and their correction for the basis, and our own scripts extrapolate them in k-points and interpolate them onto a denser mesh of k-points."]}, "run_times": {"this_property": ["G₀W₀@r²SCAN quasiparticle energies with their ground state (20 atoms, 8 k-points, 635 bands, 100 eV screening cutoff): 39 s on 4 vCPUs (AMD EPYC).", "G₀W₀@r²SCAN quasiparticle energies with their ground state (20 atoms, 32 k-points, 635 bands, 100 eV screening cutoff): 76 s on 16 vCPUs (AMD EPYC).", "r²SCAN single point with band energies (20 atoms, 36 k-points, bands at 8 k-points): 13 s on 4 vCPUs (AMD EPYC).", "G₀W₀@r²SCAN quasiparticle energies without the basis correction, with their ground state (20 atoms, 32 k-points, 635 bands, 100 eV screening cutoff): 4.2 min on 4 vCPUs (Intel Xeon).", "G₀W₀@r²SCAN quasiparticle energies with the basis correction, with their ground state (20 atoms, 32 k-points, 472 bands, 100 eV screening cutoff): 3.7 min on 4 vCPUs (Intel Xeon).", "G₀W₀@r²SCAN quasiparticle energies with the basis correction and off-diagonal terms, with their ground state (20 atoms, 32 k-points, 597 bands, 100 eV screening cutoff): 24 min on 4 vCPUs (Intel Xeon).", "r²SCAN+SOC single point with band energies (20 atoms, 36 k-points, with a search for the band edges over many further k-points): 36 s on 16 vCPUs (AMD EPYC).", "Together these used 2.7 vCPU-hours."]}}